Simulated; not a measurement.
{"formula": "Nb6Pd5Au", "space_group": "Immm", "property": "electric field gradients and quadrupole couplings", "method": {"name": "r²SCAN", "program": "our DFT code", "known_error": "These runs use's own PAW data, which differ from the ground state's."}, "notes": ["The gradients are for atoms at rest. Vzz is the tensor's principal value of largest size. A coupling is the size of eQVzz/h, for the isotope's tabulated quadrupole moment Q (Stone, IAEA, INDC(NDS)-0833, 2021). A site's number counts its element's sites in the structure's order.", "Spin–orbit coupling is left out, which can move the gradients at and beside Au. In our tests it moved some heavy elements' by next to nothing, and Bi's in Bi₂Se₃ by over half."], "caution": "Some of these results are doubtful; see the notes after them.", "structure": {"cell": {"a": 3.955, "b": 8.304, "c": 11.892}, "sites": [["Nb", "4g", 0, 0.2453, 0], ["Nb", "8l", 0, 0.2523, 0.3323], ["Pd", "2b", 0, 0.5, 0.5], ["Pd", "4i", 0, 0, 0.1676], ["Pd", "4j", 0.5, 0, 0.333], ["Au", "2c", 0.5, 0.5, 0]], "relaxed_in": "r²SCAN", "starting_structure": "a calculated one from the Alexandria database"}, "values": {"sites": {"Nb1": {"Vzz_1e21_V_per_m2": null}, "Nb2": {"Vzz_1e21_V_per_m2": -0.76, "asymmetry": 0.02, "isotope": "93Nb", "quadrupole_coupling_size_MHz": 5.9, "highest_NQR_line_MHz": 0.983}, "Pd1": {"Vzz_1e21_V_per_m2": -1.52, "asymmetry": 0.03, "isotope": "105Pd", "quadrupole_coupling_size_MHz": 24.3, "highest_NQR_line_MHz": 7.28}, "Pd2": {"Vzz_1e21_V_per_m2": -1.74, "asymmetry": 0.16, "isotope": "105Pd", "quadrupole_coupling_size_MHz": 27.7, "highest_NQR_line_MHz": 8.28}, "Pd3": {"Vzz_1e21_V_per_m2": -3.01, "asymmetry": 0.07, "isotope": "105Pd", "quadrupole_coupling_size_MHz": 48.0, "highest_NQR_line_MHz": 14.4}, "Au": {"Vzz_1e21_V_per_m2": -12.9, "asymmetry": 0.0, "Vzz_axis": "along b", "isotope": "197Au", "quadrupole_coupling_size_MHz": 171, "highest_NQR_line_MHz": 85.6}}}, "ground_state": {"method": "r²SCAN", "program": "our DFT code", "energy_above_hull_meV_per_atom": 37, "magnetic_order": "none"}, "notes_on_the_results": {"notes": ["In 10²¹ V/m², Vzz comes out as −0.28 (asymmetry 0.61) at Nb1. That isn't given as a value, since it changes much with the k-points.", "By Löwdin's projections in our DFT code, Au's d orbitals hold 9.48 electrons, and dxy + dx²−y² − (dxz + dyz)/2 − dz² is +0.05, with z along the axis of Vzz. These counts move charge from anions to cations, so they compare only between sites with like neighbours, and to about 0.03 electron. A positive imbalance makes Vzz more positive, but uneven p orbitals, which aren't counted, often outweigh it.", "The gradient at Pd1, Pd2 and Pd3 is what is left of large parts that cancel. In our repeats of gradients over 0.3 × 10²¹ V/m² that passed our other checks, our DFT code's and VASP's sizes differed by over a quarter at 3 of 36 sites of Pd.", "The gradient at Au is less sure than the known error says. Those of linear gold(I) were 11 to 38% too small, and those of square-planar gold(III) up to 1.9 mm/s off, most of all where the measured one is near zero.", "At Nb2, Pd1, Pd2 and Pd3, a coarser mesh of k-points may change the gradient by up to a quarter, or by 0.04 × 10²¹ V/m² where it is small."]}, "run_times": {"this_property": ["Our DFT code, r²SCAN single point with electric field gradients (12 atoms, 1,080 k-points): 3.2 min on 4 vCPUs (Intel Xeon).", "Our DFT code, r²SCAN single point with electric field gradients on a coarser k-mesh as a check (12 atoms, 432 k-points): 44 s on 4 vCPUs (Intel Xeon).", "Our DFT code, r²SCAN single point (12 atoms, 432 k-points): 74 s on 4 vCPUs (Intel Xeon).", "Together these used 21 vCPU-minutes."]}}